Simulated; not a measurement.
{"series": "Loss of OiPr from MH3(OiPr) as a radical, in the gas", "what_changes": "the central atom, M", "about": "These values are gathered from the members' own records, and the series may have further members that aren't given here. A pair of members is compared in the methods that have both. The methods disagree on it if two put it in opposite orders, each by more than any stated margin, and it's otherwise too close to tell if one is within that margin. Signs are counted likewise. A percentage is null where the mean size is within the margin. Agreement between methods doesn't show that they're right.", "quantities": [{"quantity": "the reaction's enthalpy at 298 K, in kJ/mol", "methods_and_checks": ["Single points, in Gaussian bases, on PBE0-D3(BJ) structures, with shared vibrational and spin–orbit terms. CCSD(T) is in a triple-zeta basis, with MP2's correction to quadruple zeta. A member may never have been made. The check that follows covers only the members that are marked as within it. On 36 measured main-group bond enthalpies (nearly all to H, halogens or alkyls, and none of them to Ga or In), ωB97M-V is off by a mean of 10 kJ/mol (3.1%), and passes the marks that were set beforehand."], "members": [{"member": "SiH3(OiPr)", "ωB97M-V": 465.0, "PBE0-D3(BJ)": 437.3, "r²SCAN-D4": 430.3, "ωB97M(2)": 468.6, "CCSD(T)": 468.3}, {"member": "GeH3(OiPr)", "ωB97M-V": 361.2, "PBE0-D3(BJ)": 348.1, "r²SCAN-D4": 341.0, "ωB97M(2)": 373.7, "CCSD(T)": 374.2}, {"member": "SnH3(OiPr)", "ωB97M-V": 323.9, "PBE0-D3(BJ)": 309.1, "r²SCAN-D4": 304.1, "ωB97M(2)": 334.0, "CCSD(T)": 334.9}], "agreement": {"margin": 4.0, "all methods": {"on_each_member's_sign": {"agree": 3, "disagree": 0}, "on_each_pair's_order": {"agree": 3, "disagree": 0}}, "PBE0-D3(BJ) against ωB97M-V": {"on_each_member's_sign": {"agree": 3, "disagree": 0}, "on_each_pair's_order": {"agree": 3, "disagree": 0}, "mean_difference": -18.5, "mean_absolute_difference_as_percent_of_the_mean_size": 4.8, "mean_absolute_difference_in_changes_between_members_as_percent_of_their_mean_size": 10.3}, "r²SCAN-D4 against ωB97M-V": {"on_each_member's_sign": {"agree": 3, "disagree": 0}, "on_each_pair's_order": {"agree": 3, "disagree": 0}, "mean_difference": -24.9, "mean_absolute_difference_as_percent_of_the_mean_size": 6.5, "mean_absolute_difference_in_changes_between_members_as_percent_of_their_mean_size": 10.6}, "ωB97M(2) against ωB97M-V": {"on_each_member's_sign": {"agree": 3, "disagree": 0}, "on_each_pair's_order": {"agree": 3, "disagree": 0}, "mean_difference": 8.73, "mean_absolute_difference_as_percent_of_the_mean_size": 2.3, "mean_absolute_difference_in_changes_between_members_as_percent_of_their_mean_size": 6.3}, "CCSD(T) against ωB97M-V": {"on_each_member's_sign": {"agree": 3, "disagree": 0}, "on_each_pair's_order": {"agree": 3, "disagree": 0}, "mean_difference": 9.1, "mean_absolute_difference_as_percent_of_the_mean_size": 2.4, "mean_absolute_difference_in_changes_between_members_as_percent_of_their_mean_size": 6.9}}}, {"quantity": "the length of the bond that breaks, in Å", "methods_and_checks": ["Relaxed in PBE0-D3(BJ), in the DFT code. On 33 measured gas-phase bond lengths, PBE0-D3(BJ) is off by a mean of 0.009 Å (0.5%), and passes the marks that were set beforehand."], "members": [{"member": "SiH3(OiPr)", "PBE0-D3(BJ)": 1.64}, {"member": "GeH3(OiPr)", "PBE0-D3(BJ)": 1.775}, {"member": "SnH3(OiPr)", "PBE0-D3(BJ)": 1.97}]}]}